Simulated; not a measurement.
{"formula": "PbHfO3", "space_group": "Pbam", "property": "relaxed structure and ground state", "method": {"name": "r²SCAN+D3", "program": "dft", "in_general": "The crystal is relaxed with density functional theory in a plane-wave PAW code, using r²SCAN+D3, with spin. That is r²SCAN, a meta-GGA functional, with the D3(BJ) correction for dispersion forces. DFT starts from a learned potential's guess (PET-MAD or PET-OMat) where that lies near the starting structure, and from the starting structure too where the guess goes far. A few collinear magnetic orders are tried wherever a moment survives, and the relaxation keeps the starting symmetry unless such an order lowers it. All this is at 0 K, for perfectly ordered crystals, without zero-point energy, spin–orbit coupling or a Hubbard U. D3 adds an attraction between pairs of atoms, whose strength goes by their elements and their numbers of neighbours. It is used with Becke–Johnson damping and without its three-body term. D4 has one, but its pair terms differ too, since they depend on charges and have other fitted numbers. In the binding between layers, chains or molecules, that difference outweighed the triples in about half of 38 crystals that we compared. For some elements the pairs' strength can change abruptly with the number of neighbours, which put steps of up to 75 meV per atom in the energies of their measured crystals as we scaled the cells. Such steps turned up with Cr, Mn, Fe, Co, Ni, Ge, Mo, Tc, Ru, Pd, In, Sn, W, Re, Tl and Pb, though seldom with some of them.", "caveats": ["Spin–orbit coupling, which is left out, may narrow this gap. In our tests on 186 insulators with lead, pooled over methods from PBE and r²SCAN to hybrids and G₀W₀, it took 0.3 eV off the gap in the median, and up to 1.4."]}, "notes": ["The dispersion term of r²SCAN+D3 can change abruptly with an atom's number of neighbours. As we scaled measured crystals' cells, this put steps of up to 6 meV per atom in the energies of some with Pb. We didn't check this crystal or its elements' references for such a step. One could make its cell and energy wrong."], "structure": {"cell": {"a": 5.844, "b": 11.708, "c": 8.16}, "sites": [["Pb", "4g", 0.2095, 0.1294, 0], ["Pb", "4h", 0.2036, 0.1238, 0.5], ["Hf", "8i", 0.2422, 0.3759, 0.2504], ["O", "4e", 0, 0, 0.2942], ["O", "4f", 0, 0.5, 0.2698], ["O", "4g", 0.2037, 0.9032, 0], ["O", "4h", 0.2279, 0.8453, 0.5], ["O", "8i", 0.0284, 0.2393, 0.2207]], "relaxed_in": "r²SCAN+D3", "starting_structure": "a measured one from the Crystallography Open Database", "before_relaxation": {"space_group": "Pbam", "cell": {"a": 5.84, "b": 11.706, "c": 8.175}, "sites": [["Pb", "4g", 0.2072, 0.1298, 0], ["Pb", "4h", 0.2114, 0.1232, 0.5], ["Hf", "8i", 0.2421, 0.3745, 0.2545], ["O", "4e", 0, 0, 0.2932], ["O", "4f", 0, 0.5, 0.265], ["O", "4g", 0.1996, 0.9017, 0], ["O", "4h", 0.2329, 0.8439, 0.5], ["O", "8i", 0.028, 0.241, 0.219]]}}, "values": {"volume_Å3_per_atom": 13.96, "density_g_per_cm3": 10.32, "formation_energy_eV_per_atom": -2.794, "band_gap_eV": 3.2, "least_direct_gap_eV": 3.2, "magnetic_order": "none"}, "measured": ["Measured at an unlisted temperature: a = 5.840 Å, b = 11.706 Å and c = 8.175 Å (Philosophical Magazine, Part A 79, 847, 1999; COD 1521291). The relaxed volume is 0.1% smaller. In the measured cell, the relaxed fractional coordinates put every atom within 0.05 Å of its measured place."], "notes_on_the_results": {"notes": ["Relaxed PbHfO₃: space group Pbam, 40 atoms in the primitive cell, 13.96 Å³ per atom, 10.32 g/cm³", "Neighbours: Pb1 has 10 O (4 at 2.44 to 2.65 and 6 at 3.01 to 3.17 Å) [1 more O at 3.25 Å]. Pb2 has 8 O at 2.52 to 2.94 Å [2 more O at 3.26 to 3.34 Å]. Hf has 6 O at 2.03 to 2.16 Å [HfO₆ octahedron, angles 82 to 98°]. O1, O3 and O4 have 2 Hf at 2.08 to 2.12 Å (155 to 161° apart) and 2 Pb at 2.44 to 2.65 Å. O2 has 2 Hf at 2.03 Å (171° apart) and 2 Pb at 2.94 Å. O5 has 2 Hf at 2.04 and 2.16 Å (161° apart) and 3 Pb (1 at 2.45, 1 at 2.84 and 1 at 3.01 Å). The shortest Pb–Hf distance is 3.38 Å and Pb–Pb 3.75 Å.", "Formation energy: −2.794 eV per atom, from fcc Pb (space group Fm-3m), hcp Hf (space group P6_3/mmc) and O₂ molecules.", "Magnetism: no moments survive from a start with parallel spins.", "Band gap (r²SCAN+D3): 3.20 eV, direct, at Γ. Spin–orbit coupling, which is left out, may narrow this gap. In our tests on 186 insulators with lead, pooled over methods from PBE and r²SCAN to hybrids and G₀W₀, it took 0.3 eV off the gap in the median, and up to 1.4."]}, "run_times": {"this_calculation": ["The learned potential PET-MAD, first guess at the structure, which DFT may not use (40 atoms): 22 s on 4 vCPUs (AMD EPYC).", "r²SCAN+D3 single point (40 atoms, 16 k-points, spin-polarised): 1.8 min on 4 vCPUs (AMD EPYC).", "r²SCAN+D3 single point (40 atoms, 80 k-points): 16 s on 16 vCPUs (AMD EPYC).", "r²SCAN+D3 relaxation (40 atoms, 16 k-points, 7 steps): 55 s on 16 vCPUs (AMD EPYC).", "r²SCAN+D3 single point with band energies, 3 runs (40 atoms, 16 k-points): from 12 s (bands at 6 k-points) to 48 s (bands at 42 k-points) on 16 vCPUs, summing to 87 s.", "s-dftd3, D3 dispersion energies at several volumes (40 atoms): 2 s on 4 vCPUs (AMD EPYC).", "Together these used 51 vCPU-minutes."]}}